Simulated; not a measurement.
{"formula": "Mg23Ga6", "space_group": "Fm-3m", "property": "relaxed structure and formation energy", "method": {"name": "r²SCAN", "program": "dft", "known_error": "On alloys and other crystals with few anions or none in our tests, it missed measured formation enthalpies by 0.05 eV per atom and volumes by 1.5% on average. Its competing phases and elements may have used any of our builds. Put on one zero, their energies agreed within 0.13 meV per atom in nine of ten, but about one magnetic run in fifty ended in another state."}, "notes": ["A learned potential took the relaxation's first steps, and DFT finished it. No distortion of lower symmetry was looked for, except any that an order of spins or orbitals brings, so the crystal may be unstable against one.", "The hull is built from a list of measured and predicted phases of these elements, in the same method. Most of those were relaxed by a learned potential and then loosely by DFT, which in a few left the potential's cell as it was.", "The states at the Fermi level are averaged over about 0.1 eV.", "A label such as Mg1 counts that element's sites, in the structure's order.", "The formation energy is relative to hcp Mg and α-Ga.", "Our list of phases has no other structure of this formula, so none was compared."], "structure": {"cell": {"a": 13.666}, "sites": [["Mg", "4a", 0, 0, 0], ["Mg", "8c", 0.25, 0.25, 0.25], ["Mg", "32f", 0.3795, 0.3795, 0.3795], ["Mg", "48h", 0, 0.173, 0.173], ["Ga", "24e", 0.268, 0, 0]], "relaxed_in": "r²SCAN", "before_relaxation": {"source": "a calculated one from the Alexandria database", "space_group": "Fm-3m", "cell": {"a": 13.775}, "sites": [["Mg", "4a", 0, 0, 0], ["Mg", "8c", 0.25, 0.25, 0.25], ["Mg", "32f", 0.3788, 0.3788, 0.3788], ["Mg", "48h", 0, 0.1725, 0.1725], ["Ga", "24e", 0.2685, 0, 0]]}}, "values": {"formation_energy_eV_per_atom": -0.045, "energy_above_hull_meV_per_atom": 58, "cohesive_energy_eV_per_atom": 1.99, "band_gap_eV": 0.0, "states_at_fermi_level_per_eV_per_atom": 0.37, "unenhanced_sommerfeld_coefficient_mJ_per_K2_per_mol_of_atoms": 0.88, "density_g_per_cm3": 2.54, "volume_Å3_per_atom": 22.0, "magnetic_order": "none", "dimensions_of_bonding": 3, "is_polar": false, "nearest_neighbours_Å": {"Mg–Ga": 2.7, "Mg–Mg": 2.98}, "neighbours": {"Mg1": "12 Mg at 3.34 Å", "Mg2": "4 Mg at 3.07 Å [tetrahedron]", "Mg3": "3 Ga at 2.78 Å and 10 Mg (1 at 3.07, 3 at 3.29 and 6 at 3.35 Å)", "Mg4": "2 Ga at 2.70 Å (148° apart) and 10 Mg (1 at 2.98, 5 at 3.34 and 4 at 3.35 Å)", "Ga": "8 Mg (4 at 2.70 and 4 at 2.78 Å) [square antiprism]"}, "lowest_mixture_of_other_formulas": [{"formula": "Mg5Ga2", "space_group": "Ibam", "share_of_atoms": 0.724, "formation_energy_eV_per_atom": -0.142, "structure_is_from": "the Materials Project"}, {"formula": "Mg", "share_of_atoms": 0.276}], "energy_above_that_mixture_meV_per_atom": 58}, "notes_on_the_results": {"notes": ["No moments survive from a start with parallel spins."]}, "run_times": {"relaxation_and_ground_state": ["The learned potential PET-MAD, first guess at the structure, which DFT may not use (29 atoms): 17 s on 4 vCPUs (Intel Xeon).", "r²SCAN single point, 2 runs (29 atoms): 18 s (4×4×4 k-mesh, light settings) and 71 s (16 k-points, spin-polarised) on 4 vCPUs (Intel Xeon).", "r²SCAN single point (29 atoms, 4×4×4 k-mesh, spin-polarised, light settings): 18 s on 16 vCPUs (Intel Xeon).", "r²SCAN relaxation, 2 runs (29 atoms, 4 steps): 12 s (4×4×4 k-mesh) and 14 s (5×5×5 k-mesh) on 16 vCPUs (Intel Xeon).", "r²SCAN single point with band energies (29 atoms, 4×4×4 k-mesh, bands at 32 k-points): 24 s on 16 vCPUs (Intel Xeon).", "Together these used 25 vCPU-minutes."]}}